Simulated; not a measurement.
{"formula": "SrLu2O4", "space_group": "Pnma", "property": "Seebeck coefficient against doping and temperature", "of": {"carriers": "electrons"}, "method": {"name": "Boltzmann equation at a constant relaxation time, on r²SCAN's bands with spin–orbit coupling", "program": "The DFT code and BoltzTraP2 26.3.1", "known_error": "In our only tests with gaps over 1 eV in r²SCAN, on three oxides and TiCoSb, whose gaps reach 2.2 eV, it fell short of all 14 measured coefficients, typically by a third. Our checks add no k-points between the lines that a note describes, so a value can occasionally be off by several times what they show, above all where many bands cross near an edge, as in a supercell."}, "notes": ["Each mass is that of one parabolic band with as many electrons and the same conductivity or Seebeck coefficient.", "The values without an axis are for grains of all orientations side by side.", "While one sign of carrier conducts, the coefficient depends on how the relaxation time changes with energy, and not on its length. The second set of values has scattering in proportion to the density of states, which in doped crystals missed measurements by more, nearly always falling short, and sometimes had the wrong sign.", "The highest power factor is sought among the dopings of 10¹⁷ to 10²¹ per cm³ that give the coefficient the carriers' own sign, and leave the Fermi level within 0.5 eV of the gap.", "Doping only moves the Fermi level in the static crystal's bands, which is crude at 10²¹ per cm³. Phonon drag and polarons are left out, and whether the crystal can be so doped or so heated isn't calculated.", "The remaining notes are on the crystal's structure and ground state.", "The gap in r²SCAN is typically 20 to 30% too narrow, by our tests."], "caution": "The crystal's structure or ground state is in some doubt; see the notes after the results.", "values": {"net_doping_per_cm3": [1e+18, 1e+19, 1e+20, 1e+21], "seebeck_coefficient_microvolt_per_K": {"300 K": [-456, -262, -98, -24], "600 K": [-548, -351, -167, -46], "900 K": [-602, -404, -214, -67]}, "seebeck_coefficient_with_scattering_by_density_of_states_microvolt_per_K": {"300 K": [-411, -219, -68, -12], "600 K": [-500, -304, -126, -23], "900 K": [-551, -354, -167, -33]}, "seebeck_coefficient_by_axis_microvolt_per_K": {"a": {"300 K": [-454, -260, -97, -20], "600 K": [-545, -349, -165, -39], "900 K": [-598, -400, -210, -57]}, "b": {"300 K": [-457, -262, -99, -26], "600 K": [-548, -351, -167, -51], "900 K": [-603, -405, -215, -74]}, "c": {"300 K": [-456, -262, -99, -21], "600 K": [-548, -351, -168, -41], "900 K": [-602, -404, -214, -59]}}, "conductivity_over_relaxation_time_1e18_per_ohm_m_s": {"300 K": [0.04, 0.4, 3.9, 35], "600 K": [0.039, 0.39, 3.9, 34], "900 K": [0.038, 0.38, 3.8, 33]}, "conductivity_over_relaxation_time_by_axis_1e18_per_ohm_m_s": {"a": {"300 K": [0.023, 0.23, 2.2, 18], "600 K": [0.022, 0.22, 2.2, 18], "900 K": [0.021, 0.21, 2.1, 17]}, "b": {"300 K": [0.061, 0.61, 6.0, 55], "600 K": [0.06, 0.6, 5.9, 54], "900 K": [0.059, 0.59, 5.8, 54]}, "c": {"300 K": [0.036, 0.36, 3.5, 32], "600 K": [0.035, 0.35, 3.4, 31], "900 K": [0.034, 0.34, 3.4, 30]}}, "fermi_level_above_the_conduction_band_bottom_eV": {"300 K": [-0.07, -0.01, 0.1, 0.44], "600 K": [-0.2, -0.08, 0.08, 0.44], "900 K": [-0.35, -0.17, 0.04, 0.43]}, "conductivity_mass_in_electron_masses": {"300 K": [0.7, 0.7, 0.72, 0.81], "600 K": [0.72, 0.72, 0.73, 0.82], "900 K": [0.74, 0.74, 0.75, 0.84]}, "seebeck_mass_in_electron_masses": {"300 K": [0.75, 0.75, 0.76, 0.79], "600 K": [0.76, 0.76, 0.77, 0.77], "900 K": [0.77, 0.77, 0.78, 0.76]}, "highest_power_factor_over_relaxation_time_1e10_W_per_m_K2_s": {"300 K": 3.9, "600 K": 11, "900 K": 20}, "doping_at_that_power_factor_per_cm3": {"300 K": 6e+19, "600 K": 2e+20, "900 K": 3e+20}, "seebeck_coefficient_at_that_power_factor_microvolt_per_K": {"300 K": -128, "600 K": -128, "900 K": -136}, "gap_of_these_bands_eV": 3.87}, "structure": {"cell": {"a": 9.965, "b": 3.331, "c": 11.73}, "sites": [["Sr", "4c", 0.2462, 0.25, 0.1508], ["Lu", "4c", 0.0739, 0.25, 0.3883], ["Lu", "4c", 0.0786, 0.25, 0.8912], ["O", "4c", 0.0757, 0.25, 0.5762], ["O", "4c", 0.2902, 0.25, 0.8306], ["O", "4c", 0.3776, 0.25, 0.521], ["O", "4c", 0.4816, 0.25, 0.2832]], "relaxed_in": "r²SCAN", "starting_structure": "a calculated one from the Open Quantum Materials Database"}, "ground_state": {"method": "r²SCAN", "program": "dft", "energy_above_hull_meV_per_atom": 0, "magnetic_order": "none"}, "notes_on_the_results": {"notes": ["The bands have a gap of 3.87 eV, against a gap of 4.07 eV without spin–orbit coupling.", "Within 0.3 eV of their bottom, the conduction bands have minima at Γ (one valley).", "The sums count the calculated bands' states within 1.2 eV of the band edges, with BoltzTraP2's limit on the Fermi function's argument (fd._FD_XMAX) set to 60. For the second set, our script finds the mean squared velocity at each energy in bins of 0.005 meV, on up to eight randomly shifted k-meshes.", "BoltzTraP2 interpolated the bands from 486 k-points that symmetry leaves distinct, and misses further points near the edges by about 1 meV. The crystal's lattice planes lie up to 11.7 Å apart, so each k-point near a band edge was put on a line of 16 across the zone, at right angles to those planes. As a check, the sums were repeated with lines of half as many, and with a Fourier series that is smoother from one line to the next, each time with other random shifts. That changes the given tables of Seebeck coefficients and conductivities by 3% or less, with a coefficient's size taken as at least 86 μV/K and at most 500.", "The remaining notes are on the crystal's structure and ground state.", "Learned potentials relaxed some other structures of this formula and put them higher, and DFT didn't calculate them, so one may still be lower."]}, "run_times": {"this_property": ["r²SCAN+SOC single point with band energies, 3 runs (28 atoms, 24 k-points): from 49 s (bands at 53 k-points) to 2.3 min (bands at 56 k-points) on 16 vCPUs, summing to 4.6 min.", "r²SCAN+SOC single point with band energies, 4 runs (28 atoms, 24 k-points): from 2.0 min to 6.6 min (both of those: bands at 93 k-points) on 16 vCPUs (Intel Xeon), summing to 15 min.", "BoltzTraP2, band interpolation and Boltzmann transport, 3 runs (28 atoms, 38 bands): from 35 s (260 irreducible k-points) to 36 s (486 irreducible k-points) on 4 vCPUs (Intel Xeon), summing to 1.8 min.", "BoltzTraP2, band interpolation and search for valleys (28 atoms, 38 bands, 119 irreducible k-points): 3 s on 4 vCPUs (AMD EPYC).", "Together these used 5.4 vCPU-hours."]}}